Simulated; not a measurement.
{"formula": "Ca2InRuO6", "space_group": "C2/m", "property": "electric field gradients and quadrupole couplings", "method": {"name": "r²SCAN", "program": "dft", "known_error": "In our tests on 74 crystals, none a known magnet or with a U, 83 quadrupole couplings lay typically 10% from the measured ones, but small ones can be far off, and in four salts with nearly degenerate d orbitals Fe's Mössbauer splittings were mostly 1.6 to 3 times too large."}, "notes": ["The gradients are for atoms at rest. Vzz is the tensor's principal value of largest size. A coupling is the size of eQVzz/h, for the isotope's tabulated quadrupole moment Q (Stone, IAEA, INDC(NDS)-0833, 2021). A site's number counts its element's sites in the structure's order.", "Spin–orbit coupling is left out, which can move the gradients at and beside In. In our tests it moved some heavy elements' by next to nothing, and Bi's in Bi₂Se₃ by over half.", "The gradients are those of the magnetic state, whose order, uneven filling of the orbitals or slight distortion can give a site a gradient or an asymmetry that the structure's symmetry forbids. Where it makes a site's atoms differ, the largest is given. An NQR line leaves out the hyperfine field of that order, which would split it.", "The remaining notes are on the crystal's structure and ground state.", "r²SCAN can choose the wrong magnetic order, or give one to a crystal that really has none."], "caution": "Some of these results are doubtful; see the notes after them.", "values": {"sites": {"Ca": {"Vzz_1e21_V_per_m2": -2.77, "asymmetry": 0.56, "isotope": "43Ca", "quadrupole_coupling_size_MHz": 2.73, "highest_NQR_line_MHz": 0.566}, "In": {"Vzz_1e21_V_per_m2": -2.65, "asymmetry": 0.83, "Vzz_axis": "at 43° to its shortest bond (to O)", "isotope": "115In", "quadrupole_coupling_size_MHz": 49.4, "highest_NQR_line_MHz": 7.76}, "Ru": {"Vzz_1e21_V_per_m2": -0.64, "asymmetry": 0.03, "isotope": "101Ru", "quadrupole_coupling_size_MHz": 7.11, "highest_NQR_line_MHz": 2.13}, "O1": {"Vzz_1e21_V_per_m2": 8.24, "asymmetry": 0.04, "isotope": "17O", "quadrupole_coupling_size_MHz": 5.1, "highest_NQR_line_MHz": 1.53}, "O2": {"Vzz_1e21_V_per_m2": 8.22, "asymmetry": 0.02, "isotope": "17O", "quadrupole_coupling_size_MHz": 5.09, "highest_NQR_line_MHz": 1.53}}}, "structure": {"cell": {"a": 9.55, "b": 5.582, "c": 5.591, "beta": 124.46}, "sites": [["Ca", "4i", 0.2475, 0, 0.725], ["In", "2a", 0, 0, 0], ["Ru", "2d", 0, 0.5, 0.5], ["O", "4i", 0.2659, 0, 0.1557], ["O", "8j", 0.0629, 0.2578, 0.3263]], "relaxed_in": "r²SCAN", "starting_structure": "a calculated one, made by putting other elements into a structure from the Materials Project or the Crystallography Open Database and relaxing it with the learned potential PET-OMat"}, "ground_state": {"method": "r²SCAN", "program": "dft", "energy_above_hull_meV_per_atom": 28, "magnetic_order": "antiferromagnetic"}, "notes_on_the_results": {"notes": ["By Löwdin's projections, In's p orbital along the axis of Vzz holds 0.43 electrons, and the two across it 0.43 each on average. These counts move charge from anions to cations, so they compare only between sites with like neighbours, and to about 0.03 electron. In our tests an imbalance of under 0.2 electron followed the gradient poorly.", "Where the asymmetry is near 1, Vzz's sign and axis say little.", "The remaining notes are on the crystal's structure and ground state.", "Without a U, the gap in r²SCAN of a compound with moments on an open d shell can be several times too narrow.", "The ground state leaves out spin–orbit coupling, which is strong on Ru, and can change or remove the moments, and with them the order and any gap."]}, "run_times": {"this_property": ["r²SCAN single point with electric field gradients (20 atoms, 192 k-points, spin-polarised): 47 s on 16 vCPUs (AMD EPYC).", "r²SCAN single point (20 atoms, 192 k-points, spin-polarised): 65 s on 16 vCPUs (AMD EPYC).", "Together these used 30 vCPU-minutes."]}}